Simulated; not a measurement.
{"formula": "C10H6N2S3", "space_group": "P2_1", "property": "relaxed structure and formation energy", "method": {"name": "r²SCAN+rVV10", "program": "dft", "known_error": "On molecular and organic crystals with hydrogen in our tests, none with a Hubbard U, it put 14 formation energies 0.1 eV per atom below their measured enthalpies, and made volumes 5% too small, on average. Its competing phases and elements may have used any of our builds. Put on one zero, their energies agreed within 0.13 meV per atom in nine of ten, but about one magnetic run in fifty ended in another state."}, "notes": ["The hull is built from a list of measured and predicted phases of these elements, in the same method. Most of those were relaxed by a learned potential and then loosely by DFT, which in a few left the potential's cell as it was.", "The formation energy leaves out zero-point energy, which matters with so much hydrogen.", "The cohesive energy is relative to free atoms, and not to free molecules.", "An organic compound can lie far above the hull and still keep, since its bonds change only over high barriers.", "The groups are judged by their atoms' distances, and leave out bonds to metals.", "A label such as C1 counts that element's sites, in the structure's order.", "The formation energy is relative to graphite, H₂ molecules, N₂ molecules and orthorhombic S₈.", "Our list of phases has no other structure of this formula, so none was compared.", "In a crystal of molecules, the gap in r²SCAN+rVV10 was typically 35 to 45% narrower than by G₀W₀ in our tests."], "values": {"formation_energy_eV_per_atom": 0.115, "energy_above_hull_meV_per_atom": 274, "cohesive_energy_eV_per_atom": 5.12, "band_gap_eV": 2.0, "gap_is_direct": false, "least_direct_gap_eV": 2.49, "density_g_per_cm3": 1.69, "volume_Å3_per_atom": 11.75, "magnetic_order": "none", "covalent_groups_of_non_metals_per_formula_unit": {"C10H6N2S3": 1}, "dimensions_of_bonding": 0, "is_polar": true, "nearest_neighbours_Å": {"C–H": 1.08, "C–N": 1.34, "C–C": 1.37, "C–S": 1.64}, "neighbours": {"C1, C2, C4 and C9": "1 H at 1.08 to 1.09 Å, 1 N at 1.34 to 1.38 Å and 1 C at 1.37 to 1.39 Å (N–C–C 107 to 125°)", "C3 and C5": "1 H at 1.08 to 1.09 Å and 2 C at 1.38 to 1.39 Å (C–C–C 117 to 118°)", "C6": "2 C at 1.39 Å and 1 N at 1.41 Å", "C7 and C10": "2 C at 1.37 to 1.43 Å (108° apart) and 1 S at 1.73 Å", "C8": "3 S (1 at 1.64, 1 at 1.74 and 1 at 1.75 Å)", "H1, H2, H3, H4, H5 and H6": "1 C at 1.08 to 1.09 Å", "N1": "2 C at 1.34 Å (117° apart)", "N2": "3 C (2 at 1.38 and 1 at 1.41 Å)", "S1 and S3": "2 C at 1.73 to 1.75 Å (97° apart)", "S2": "1 C at 1.64 Å"}, "lowest_mixture_of_other_formulas": [{"formula": "C", "share_of_atoms": 0.46}, {"formula": "(NH4)2S5", "space_group": "P2_1/c", "share_of_atoms": 0.417, "formation_energy_eV_per_atom": -0.3, "structure_is_from": "the Materials Project"}, {"formula": "C3H6N6", "space_group": "P2_1/c", "share_of_atoms": 0.079, "formation_energy_eV_per_atom": -0.23}, {"formula": "(NH4)2S", "space_group": "Fm-3m", "share_of_atoms": 0.044, "formation_energy_eV_per_atom": -0.377, "structure_is_from": "OQMD"}], "energy_above_that_mixture_meV_per_atom": 274}, "measured": ["The calculation began from the structure of COD 4025265 (Journal of Organic Chemistry, 2010, doi:10.1021/jo902529e).", "Measured: volume 12.43 Å³/atom (293 K, diffraction)."], "structure": {"cell": {"a": 3.75, "b": 10.599, "c": 12.545, "beta": 98.39}, "sites": [["C", "2a", 0.0092, 0, 0.4769], ["C", "2a", 0.0634, 0.1034, 0.3212], ["C", "2a", 0.0916, 0.8843, 0.4355], ["C", "2a", 0.1284, 0.7346, 0.1756], ["C", "2a", 0.1445, 0.9928, 0.2706], ["C", "2a", 0.1592, 0.8812, 0.3292], ["C", "2a", 0.2273, 0.6114, 0.1637], ["C", "2a", 0.3938, 0.3777, 0.135], ["C", "2a", 0.4042, 0.6651, 0.3382], ["C", "2a", 0.4036, 0.568, 0.2656], ["H", "2a", 0.0244, 0.2981, 0.8804], ["H", "2a", 0.0926, 0.7991, 0.4839], ["H", "2a", 0.0526, 0.5054, 0.4412], ["H", "2a", 0.0552, 0.1916, 0.277], ["H", "2a", 0.2037, 0.9958, 0.1887], ["H", "2a", 0.5139, 0.6728, 0.4222], ["N", "2a", 0.0049, 0.6089, 0.5774], ["N", "2a", 0.2364, 0.7659, 0.2821], ["S", "2a", 0.1818, 0.5023, 0.0606], ["S", "2a", 0.4467, 0.2377, 0.083], ["S", "2a", 0.4482, 0.9135, 0.7305]], "relaxed_in": "r²SCAN+rVV10", "before_relaxation": {"source": "a measured one from the Crystallography Open Database", "space_group": "P2_1", "cell": {"a": 3.859, "b": 10.702, "c": 12.76, "beta": 98.03}, "sites": [["C", "2a", 0.0142, 0, 0.4764], ["C", "2a", 0.0615, 0.1025, 0.3244], ["C", "2a", 0.0896, 0.8858, 0.4341], ["C", "2a", 0.1261, 0.7396, 0.1765], ["C", "2a", 0.1366, 0.9937, 0.2738], ["C", "2a", 0.1522, 0.8834, 0.3294], ["C", "2a", 0.2246, 0.6185, 0.1637], ["C", "2a", 0.3871, 0.3861, 0.1325], ["C", "2a", 0.3912, 0.6684, 0.3338], ["C", "2a", 0.3922, 0.5738, 0.2631], ["H", "2a", 0.013, 0.2975, 0.862], ["H", "2a", 0.068, 0.8125, 0.465], ["H", "2a", 0.081, 0.4965, 0.472], ["H", "2a", 0.139, 0.1575, 0.295], ["H", "2a", 0.17, 0.9945, 0.199], ["H", "2a", 0.462, 0.6705, 0.4], ["N", "2a", 0.0014, 0.608, 0.576], ["N", "2a", 0.2292, 0.7694, 0.2813], ["S", "2a", 0.1829, 0.5112, 0.0605], ["S", "2a", 0.437, 0.2487, 0.0812], ["S", "2a", 0.4639, 0.9197, 0.7347]]}}, "notes_on_the_results": {"notes": ["DFT reaches this structure both by itself and after a learned potential has taken the relaxation's first steps. No distortion of lower symmetry was looked for, except any that an order of spins or orbitals brings, so the crystal may be unstable against one.", "Its volume ends 5% smaller than in the measured structure from which it began. The calculation leaves out thermal and zero-point expansion.", "The strongest bonds, judged by their lengths, form separate C₁₀H₆N₂S₃ groups, and the shortest contact between those is H–N at 2.38 Å. Between atoms other than H it is C–C at 3.43 Å.", "No moments survive from a start with parallel spins.", "The band gap is indirect, from the zone-boundary point k = (0, 0, 0.5) to the zone-boundary point k = (0.5, 0, −0.5). The least direct gap lies at a point near k = (0.03, 0, −0.14). Here k is in the reciprocal axes of the conventional cell."]}, "run_times": {"relaxation_and_ground_state": ["The learned potential PET-MAD, first guess at the structure, which DFT may not use (42 atoms): 36 s on 4 vCPUs (AMD EPYC).", "r²SCAN+rVV10 single point, 2 runs (42 atoms, spin-polarised): 12 s (20 k-points) and 16 s (24 k-points) on 16 vCPUs (AMD EPYC).", "r²SCAN+rVV10 relaxation, 5 runs (42 atoms): from 11 s (24 k-points, 2 steps) to 32 s (20 k-points, 11 steps) on 16 vCPUs, summing to 1.8 min.", "r²SCAN+rVV10 single point with band energies, 3 runs (42 atoms, 24 k-points): from 12 s (bands at 10 k-points) to 31 s (bands at 62 k-points) on 16 vCPUs, summing to 58 s.", "Together these used 54 vCPU-minutes."]}}